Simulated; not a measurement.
{"formula": "La2IrZn3", "space_group": "Cm", "property": "relaxed structure and formation energy", "method": {"name": "r²SCAN", "program": "dft", "known_error": "On alloys and other crystals with few anions or none in our tests, it missed measured formation enthalpies by 0.05 eV per atom and volumes by 1.5% on average. Its competing phases and elements may have used any of our builds. Put on one zero, their energies agreed within 0.13 meV per atom in nine of ten, but about one magnetic run in fifty ended in another state."}, "notes": ["A learned potential took the relaxation's first steps, and DFT finished it. No distortion of lower symmetry was looked for, except any that an order of spins or orbitals brings, so the crystal may be unstable against one.", "The values with spin–orbit coupling rest on a further run, with no atom moved. All the others leave it out.", "The hull is built from a list of measured and predicted phases of these elements, in the same method. Most of those were relaxed by a learned potential and then loosely by DFT, which in a few left the potential's cell as it was.", "In our tests the cohesive energies of 22 transition metals missed by 0.4 eV per atom on average, and a compound carries its elements' errors in proportion.", "The states at the Fermi level are averaged over about 0.1 eV.", "A label such as La1 counts that element's sites, in the structure's order.", "The formation energy is relative to double hcp La, fcc Ir and hcp Zn.", "Our list of phases has no other structure of this formula, so none was compared."], "values": {"formation_energy_eV_per_atom": -0.512, "energy_above_hull_meV_per_atom": 28, "cohesive_energy_eV_per_atom": 3.75, "band_gap_eV": 0.0, "states_at_fermi_level_per_eV_per_atom": 0.57, "unenhanced_sommerfeld_coefficient_mJ_per_K2_per_mol_of_atoms": 1.35, "density_g_per_cm3": 8.59, "volume_Å3_per_atom": 21.48, "magnetic_order": "none", "formation_energy_with_spin_orbit_eV_per_atom": -0.507, "band_gap_with_spin_orbit_eV": 0.0, "states_at_fermi_level_with_spin_orbit_per_eV_per_atom": 0.56, "dimensions_of_bonding": 3, "is_polar": true, "nearest_neighbours_Å": {"Zn–Zn": 2.59, "Ir–Zn": 2.62, "La–Ir": 2.93, "La–Zn": 3.05}, "neighbours": {"La1": "9 Zn at 3.05 to 3.42 Å, 2 Ir at 3.12 Å and 4 La (1 at 3.69, 1 at 3.80 and 2 at 3.85 Å) [1 more Ir at 3.80 Å]", "La2": "3 Ir (1 at 2.93 and 2 at 3.14 Å), 9 Zn at 3.15 to 3.55 Å and 4 La (1 at 3.69, 1 at 3.80 and 2 at 3.85 Å)", "Ir": "4 Zn (1 at 2.62, 2 at 2.65 and 1 at 2.81 Å) and 5 La (1 at 2.93, 2 at 3.12 and 2 at 3.14 Å)", "Zn1": "3 Zn (2 at 2.59 and 1 at 2.99 Å), 1 Ir at 2.81 Å and 6 La at 3.13 to 3.50 Å [2 more Zn at 3.41 Å]", "Zn2": "3 Zn (2 at 2.59 and 1 at 2.71 Å), 1 Ir at 2.62 Å and 5 La (2 at 3.05, 1 at 3.06 and 2 at 3.37 Å)", "Zn3": "2 Ir at 2.65 Å, 2 Zn at 2.71 and 2.99 Å and 6 La (1 at 3.18, 4 at 3.27 and 1 at 3.31 Å)"}, "lowest_mixture_of_other_formulas": [{"formula": "LaZn2", "space_group": "Imma", "share_of_atoms": 0.5, "formation_energy_eV_per_atom": -0.4, "structure_is_from": "the Materials Project"}, {"formula": "LaIrZn", "space_group": "Pnma", "share_of_atoms": 0.5, "formation_energy_eV_per_atom": -0.681, "structure_is_by_analogy": true}], "energy_above_that_mixture_meV_per_atom": 28}, "structure": {"cell": {"a": 10.294, "b": 4.425, "c": 7.285, "beta": 129.06}, "sites": [["La", "2a", 0, 0, 0], ["La", "2a", 0.1088, 0, 0.6049], ["Ir", "2a", 0.4059, 0, 0.6333], ["Zn", "2a", 0.3779, 0, 0.2238], ["Zn", "2a", 0.7156, 0, 0.028], ["Zn", "2a", 0.7336, 0, 0.4153]], "relaxed_in": "r²SCAN", "before_relaxation": {"source": "a calculated one from the Alexandria database", "space_group": "Cm", "cell": {"a": 10.383, "b": 4.454, "c": 7.307, "beta": 129.13}, "sites": [["La", "2a", 0, 0, 0], ["La", "2a", 0.1071, 0, 0.6082], ["Ir", "2a", 0.4056, 0, 0.6372], ["Zn", "2a", 0.3806, 0, 0.2247], ["Zn", "2a", 0.7171, 0, 0.0302], ["Zn", "2a", 0.73, 0, 0.4183]]}}, "notes_on_the_results": {"notes": ["The relaxed crystal is itself among the listed phases, one from Alexandria.", "No lower state came from starting with parallel or opposed spins."]}, "run_times": {"relaxation_and_ground_state": ["The learned potential PET-MAD, first guess at the structure, which DFT may not use (6 atoms): 11 s on 4 vCPUs (Intel Xeon).", "r²SCAN single point, 7 runs (6 atoms): from 12 s (256 k-points, light settings) to 29 s (672 k-points) on 4 vCPUs (AMD EPYC), summing to 2.5 min.", "r²SCAN single point, 4 runs (12 atoms, 128 k-points, spin-polarised, light settings): 12 to 26 s each on 16 vCPUs (AMD EPYC), summing to 69 s.", "r²SCAN relaxation (6 atoms, 300 k-points, 5 steps): 12 s on 16 vCPUs (AMD EPYC).", "r²SCAN single point with band energies (6 atoms, 384 k-points, bands at 477 k-points): 19 s on 16 vCPUs (AMD EPYC).", "r²SCAN single point with density of states (6 atoms, 196 k-points, 1,568-point k-mesh for the density of states): 13 s on 16 vCPUs (AMD EPYC).", "r²SCAN+SOC single point with density of states (6 atoms, 196 k-points, 1,568-point k-mesh for the density of states): 54 s on 16 vCPUs (AMD EPYC).", "Together these used 55 vCPU-minutes."]}}